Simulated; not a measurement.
{"formula": "Y4Pd12Si", "space_group": "Im-3m", "property": "electric field gradients and quadrupole couplings", "method": {"name": "r²SCAN", "program": "our DFT code", "known_error": "In our tests on 74 crystals, 83 quadrupole couplings of various elements lay typically 10% from the measured ones, and within 25% four times in five, though small ones can be far off."}, "notes": ["The gradients are for atoms at rest. Vzz is the tensor's principal value of largest size. A coupling is the size of eQVzz/h, for the isotope's tabulated quadrupole moment Q (Stone, IAEA, INDC(NDS)-0833, 2021). A site's number counts its element's sites in the structure's order."], "caution": "Some of these results are doubtful; see the notes after them.", "values": {"sites": {"Y": {"Vzz_1e21_V_per_m2": -0.59, "asymmetry": 0.0}, "Pd1": {"Vzz_1e21_V_per_m2": -9.0, "asymmetry": 0.0, "Vzz_axis": "along ⟨100⟩", "isotope": "105Pd", "quadrupole_coupling_size_MHz": 144, "highest_NQR_line_MHz": 43.1}, "Pd2": {"Vzz_1e21_V_per_m2": -4.52, "asymmetry": 0.0, "Vzz_axis": "along ⟨100⟩ (towards a neighbouring Si)", "isotope": "105Pd", "quadrupole_coupling_size_MHz": 72.2, "highest_NQR_line_MHz": 21.7}, "Si": {"Vzz_1e21_V_per_m2": 0.0}}}, "structure": {"cell": {"a": 8.36}, "sites": [["Y", "8c", 0.25, 0.25, 0.25], ["Pd", "12d", 0.25, 0, 0.5], ["Pd", "12e", 0.2781, 0, 0], ["Si", "2a", 0, 0, 0]], "relaxed_in": "r²SCAN", "starting_structure": "a guess, made by putting other elements into another crystal's structure, and relaxing or resizing it with learned potentials"}, "ground_state": {"method": "r²SCAN", "program": "our DFT code", "energy_above_hull_meV_per_atom": 0, "magnetic_order": "none"}, "notes_on_the_results": {"notes": ["By Löwdin's projections, Pd1's d orbitals hold 9.37 electrons, and dxy + dx²−y² − (dxz + dyz)/2 − dz² is +0.02, with z along the axis of Vzz; Pd2's d orbitals hold 9.34 electrons, and dxy + dx²−y² − (dxz + dyz)/2 − dz² is +0.09, with z along the axis of Vzz. These counts move charge from anions to cations, so they compare only between sites with like neighbours, and to about 0.03 electron. A positive imbalance makes Vzz more positive, but uneven p orbitals, which aren't counted, often outweigh it.", "The gradient at Pd1 and Pd2 is what is left of large parts that cancel. In our repeats of gradients over 0.3 × 10²¹ V/m² that passed our other checks, our DFT code's and VASP's sizes differed by over a quarter at 3 of 36 sites of Pd and 12 of 55 of Pt.", "At Y, a coarser mesh of k-points may change the gradient by up to a quarter, or by 0.04 × 10²¹ V/m² where it is small."]}, "run_times": {"this_property": ["Our DFT code, r²SCAN single point with electric field gradients (17 atoms, 9×9×9 k-mesh): 15 s on 16 vCPUs (Intel Xeon).", "Our DFT code, r²SCAN single point with electric field gradients (17 atoms, 7×7×7 k-mesh): 25 s on 4 vCPUs (Intel Xeon).", "Our DFT code, r²SCAN single point (17 atoms, 9×9×9 k-mesh): 20 s on 16 vCPUs (Intel Xeon).", "Together these used 11 vCPU-minutes."]}}